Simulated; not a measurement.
{"formula": "VCrB3", "space_group": "Cmcm", "property": "Bader charges", "method": {"name": "r²SCAN, with Bader's analysis of the density", "program": "our DFT code", "known_error": "In our tests on over 100 crystals, our DFT code's and VASP's mean charges of an element differed by 0.01 e in the median, and by about 0.3 e at most, in perchlorates, where our DFT code's match a calculation with all the electrons."}, "notes": ["Sites are numbered by element in the order of the structure's list, and are given only where an element's atoms differ by 0.05 e or more.", "A Bader charge is not an oxidation state: in a salt it's usually smaller, and in an alloy it also counts how the atoms share the space.", "Our own script averages the atoms' charges, and gives any maximum of the density on a bond between two like atoms of a non-metal or metalloid to those atoms.", "Electrons between the atoms, as in an electride, count as an atom's unless the density has a maximum there.", "The remaining notes are on the crystal's structure and ground state.", "r²SCAN can give a metal moments that are too large, or that the real one lacks, and can choose the wrong order."], "values": {"mean_charges_e": {"V": 1.32, "Cr": 0.86, "B": -0.73}, "charges_of_unlike_sites_e": {"B1": -0.73, "B2": -0.68, "B3": -0.77}, "mean_basin_volumes_Å3": {"V": 7.9, "Cr": 8.9, "B": 7.8}}, "structure": {"cell": {"a": 2.994, "b": 18.133, "c": 2.957}, "sites": [["V", "4c", 0, 0.0716, 0.25], ["Cr", "4c", 0, 0.7964, 0.25], ["B", "4c", 0, 0.3806, 0.25], ["B", "4c", 0, 0.4761, 0.25], ["B", "4c", 0, 0.672, 0.25]], "relaxed_in": "r²SCAN", "starting_structure": "a calculated one, made by putting other elements into a structure from the Materials Project or the Crystallography Open Database and relaxing it with the learned potential PET-OMat"}, "ground_state": {"method": "r²SCAN", "program": "our DFT code", "energy_above_hull_meV_per_atom": 0, "magnetic_order": "antiferromagnetic"}, "run_times": {"this_property": ["Our DFT code, r²SCAN single point with Bader charges (20 atoms, 600 k-points, spin-polarised): 1.7 min on 16 vCPUs (AMD EPYC)."]}}